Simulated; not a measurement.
{"property": "capture of carriers at a defect's level", "host": "monoclinic HfO₂", "formula": "HfO2", "space_group": "P2_1/c", "defect": "S on a site of O next to W on a site of Hf", "symbol": "S_O–W_Hf", "level": "(-1/-2)", "lies_on": "site 2 of O's 2 kinds (3 Hf at a mean 2.08 Å in the crystal)", "method": "Every value is calculated by DFT, and not measured, in our plane-wave PAW DFT code. Each is under its method's name: the screened hybrid HSE06; DD-r²SCAN, which is r²SCAN with a share of 1/ε∞ = 0.22 of unscreened exact exchange; the middle-range hybrid HISS; or plain r²SCAN, whose gap is too narrow. The cell has 144 sites, on r²SCAN's lattice, with one mean-value k-point and smooth cutoffs centred on 510 eV (HSE06 and HISS) and 540 eV (DD-r²SCAN and r²SCAN). Each charge's start came from a search of many sites, shapes and spins in r²SCAN and HSE06, on an earlier build. HSE06 relaxed those starts. To find two states that a downhill path joins, one charge's structure is then given the other charge and relaxed. Each method relaxed both states at those spins, and followed each along the line through the minima, with closed shells kept unpolarised. Lower electronic states were searched for at both minima's structures, and not at the other points. The points take a looser SCF tolerance than the default, which moved a test's energy by under 0.2 meV. Where the carrier leaves its orbital on the defect, the difference of the two curves is extended as a straight line. Levels have Kumagai and Oba's correction (Phys. Rev. B 89, 195205), and count from that method's own band edges. The ions beyond the cell are added, as a second vibration that a point charge displaces, to the relaxation energies, Huang–Rhys factors, light, barriers and cross-sections. Cross-sections follow Alkauskas, Yan and Van de Walle (Phys. Rev. B 90, 075202), on each method's anharmonic curves. All take HSE06's electron–phonon coupling with the bands within 26 meV of the edge, uncorrected for the cell's charge, and a point charge's Sommerfeld factor at HSE06's harmonic mean mass. That analysis is by our own code. There is no spin–orbit coupling, dispersion term, vibrational entropy or narrowing of the gap by vibrations.", "lab_check": {"result": "This kind missed most of the marks that were set before it was compared with measurements. Only its levels passed. The figures are HSE06's, mostly for Si, Ge and GaN, and no gate oxide or silicon nitride was checked.", "levels": "Passed in HSE06 and DD-r²SCAN, and missed in the other two. 55 of 57 were found, and missed by 0.13 eV on average (10% of the gap), and by up to 0.67. DD-r²SCAN's missed by 0.13, HISS's by 0.18 and r²SCAN's by 0.28. Differences within a host missed by 0.14 eV, which is 90% of their mean size, though those over 0.2 eV had the right sign in 93% of pairs. The only three in oxides (Ga₂O₃ and ZnO) were all about 0.4 eV too shallow (34 to 71% of their depth). HSE06's gaps of GaN and AlN are 8% too narrow, and the other hybrids' 5 to 16% too wide. Oxides' gaps may be further off.", "relaxation_energies": "Missed. 20 were too large by 0.17 eV on average (53% of the measured mean), as an offset and not a factor, and the other hybrids' were larger still. In GaN about 0.07 eV of that comes from how the measured ones are defined. Changes within a host were good to 28%, and those over 0.1 eV had the right sign in 96% of pairs. Ten phonon energies were 37% too low, largely as they leave out the ions beyond the cell.", "light": "Missed. All 16 energies were too low, by 0.45 eV on average (17%; DD-r²SCAN's missed by 12% and HISS's by 11%) and by up to 1.3 in ZnO, though changes over 0.2 eV within a host all had the right sign. Ten widths in GaN were within 11% on average, but their order was unreliable.", "cross_sections": "Missed badly. 30 of 44 got a value. The 16 that release under three times their relaxation energy were off by a median factor of 10, and by up to 10⁵. The other 14 were off by a median factor of about 6,000, and by up to 10¹⁰ or more, nearly all too low, as were all 7 at attractive centres.", "barriers": "Missed. The cross-sections' own had a value for only 11, which missed by 0.02 eV on average, or as much as their size. Of the 16 classical barriers on the curves, 8 were under 0.1 eV, and the rest were 0.12 to 2.3 eV. So a high barrier or a small cross-section here doesn't show that the real capture is slow."}, "known_error": "A random sample, of 69 levels of 25 defects, was repeated in HSE06 in a cell about twice as large, at one k-point. In gaps over 2 eV the levels moved by 0.3% of the gap on average, the relaxation energies by 1.5% of their mean and the barriers by 5% of theirs. In narrower gaps those were 1.3%, 7% and 27%, the last mostly in a few cases. Cross-sections typically moved under twofold, but at worst by over 10⁵ (in Ge). By the later, fuller set of those repeats, about one in nine distances between the minima, and one in seven Huang–Rhys factors, moved by 10% or more. Searching 26 crossings in all coordinates changed their barriers by about 20% of their mean, and lowered 5 by over 0.1 eV. In a small cell, VASP's HSE06 repeated 172 sums of the two relaxation energies to 0.3% of their mean in the wider gaps, and to 0.5% in the narrower. In one more it ended in another electronic state, and was 55% higher. A barrier that rests on an extended curve is rough. Searching 61 defects again, with three times the random moves, found a lower state at 7 of their 183 stable charges (4%).", "definitions": "Q is the mass-weighted distance along the straight line from the higher charge's minimum (x = 0) to the lower's (x = 1). A charge's relaxation energy is its energy at the other's structure above its own minimum. Its phonon energy is from the cell's curvature along Q about that minimum, and its Huang–Rhys factor counts the phonons in its relaxation. A barrier on the curves is the least classical energy at which the two states meet, with the carrier at its band's edge. Tunnelling or a crossing off the line can make a real activation energy far lower, and a repulsive centre's field adds to it. Marcus's is (released − λ)²/4λ, for the mean relaxation energy λ, where the two are within twofold. A capture is inverted if it releases more than the final charge's relaxation energy. Light's energies are vertical ones, between the level and that band's edge. They're given where they lie in the gap and both charges keep the carrier on the defect, and don't show that it glows. A width is at half height, for a Gaussian. It takes one vibration along the line for all those in the cell, and so is narrower than they would give wherever soft and stiff ones both take part. A cross-section is for direct capture by many phonons alone, into one final structure, and is the coefficient over √(3kT/m), with the density-of-states mass. It leaves out capture through excited or hydrogen-like states, other vibrations, Auger capture and light, so a real one can be far larger. The carrier is taken to be in its band, though many oxides trap holes by themselves. A host's atom between the sites, with an empty site beside it, has sometimes just swung aside by about 1 Å, with its bonds whole. A small v is a vacancy.", "notes_with_values_in_HSE06_unless_they_name_another_method": ["In this host HSE06 traps a hole with no defect, about 0.11 eV from its band's edge. So a defect binds one only by as much as its level is deeper than that.", "Some of these results are doubtful; see the notes after them."], "band_gap_eV": {"HSE06": 5.72, "DD-r²SCAN": 6.58, "HISS": 6.58, "r²SCAN": 4.59}, "level_above_valence_band_eV": {"HSE06": 5.61, "DD-r²SCAN": 6.21, "HISS": 6.47, "r²SCAN": 4.73}, "distance_between_the_minima_u½Å": {"HSE06": 4.37, "DD-r²SCAN": 4.52, "HISS": 4.42, "r²SCAN": 4.36}, "longest_move_of_an_atom_Å": {"HSE06": 0.21, "DD-r²SCAN": 0.21, "HISS": 0.21, "r²SCAN": 0.2}, "part_of_each_relaxation_energy_from_ions_beyond_the_cell_eV": 0.28, "states": [{"charge": -1, "net_spin_μB": 3, "structure_in_HSE06": "One S lies 0.54 Å from a 3-fold site of O, with 1 W at 2.29 Å, 2 Hf at 2.40 to 2.50 Å and 8 O at 2.75 to 3.08 Å. One W lies 0.48 Å from a 7-fold site of Hf, with 5 O at 2.02 to 2.20 Å and 1 S at 2.29 Å. Those two atoms are 2.29 Å apart.", "relaxation_energy_eV": {"HSE06": 1.12, "DD-r²SCAN": 1.21, "HISS": 1.24, "r²SCAN": 1.01}, "phonon_energy_meV": {"HSE06": 20, "DD-r²SCAN": 20, "HISS": 21, "r²SCAN": 19}, "Huang_Rhys_factor": {"HSE06": 46.0, "DD-r²SCAN": 49.0, "HISS": 49.0, "r²SCAN": 42.0}}, {"charge": -2, "net_spin_μB": 2, "structure_in_HSE06": "One S lies 0.48 Å from a 3-fold site of O, with 1 W at 2.32 Å, 3 Hf at 2.39 to 3.19 Å and 8 O at 2.75 to 3.04 Å. One W lies 0.60 Å from a 7-fold site of Hf, with 5 O at 2.08 to 2.26 Å and 1 S at 2.32 Å. Those two atoms are 2.32 Å apart. Only an atom's twelve nearest neighbours are counted, and others may be as near as the last.", "relaxation_is_a_rough_one_from_an_extended_curve_in": "HSE06, DD-r²SCAN, HISS and r²SCAN", "relaxation_energy_eV": {"HSE06": 0.99, "DD-r²SCAN": 1.06, "HISS": 1.09, "r²SCAN": 0.95}, "phonon_energy_meV": {"HSE06": 21, "DD-r²SCAN": 21, "HISS": 22, "r²SCAN": 19}, "Huang_Rhys_factor": {"HSE06": 37.0, "DD-r²SCAN": 40.0, "HISS": 41.0, "r²SCAN": 39.0}}], "electron_capture": {"reaction": "S_O–W_Hf(-1) + e⁻ → S_O–W_Hf(-2)", "centre": "repulsive", "energy_released_eV": {"HSE06": 0.11, "DD-r²SCAN": 0.37, "HISS": 0.1, "r²SCAN": -0.14}, "barrier_rests_on_an_extended_curve_in": "HSE06, DD-r²SCAN, HISS and r²SCAN", "Marcus's_barrier_eV": {"HSE06": 0.21, "DD-r²SCAN": 0.13, "HISS": 0.24, "r²SCAN": 0.32}, "absorbed_light_that_frees_the_carrier_eV": {"HSE06": 1.23, "DD-r²SCAN": 1.58, "HISS": 1.35, "r²SCAN": 0.87}, "direct_multiphonon_cross_section_at_300_K_cm²": {"HSE06": 2.1e-19, "DD-r²SCAN": 9.1e-18, "HISS": 7e-20, "r²SCAN": 1.8e-21}, "its_range_among_the_hybrids_in_decades": 2.1, "in_HSE06": {"coupling_eV_per_u½Å": 0.049, "coupling_taken_at": "S_O–W_Hf(-2)", "Sommerfeld_factor_at_300_K": 0.009, "coefficient_at_300_K_cm³_per_s": 2e-12, "cross_section_cm²": {"150 K": 2.3e-22, "450 K": 3.4e-18}, "its_activation_energy_near_300_K_eV": 0.2}}, "hole_capture": {"reaction": "S_O–W_Hf(-2) + h⁺ → S_O–W_Hf(-1)", "centre": "attractive", "energy_released_eV": {"HSE06": 5.61, "DD-r²SCAN": 6.21, "HISS": 6.47, "r²SCAN": 4.73}, "barrier_on_the_curves_eV": {"HSE06": "over 2.5", "DD-r²SCAN": "over 2.5", "HISS": "over 2.5", "r²SCAN": "over 2.5"}, "Marcus's_barrier_eV": {"HSE06": "over 2.5", "DD-r²SCAN": "over 2.5", "HISS": "over 2.5", "r²SCAN": "over 2.5"}, "emitted_light_eV": {"HSE06": 4.49, "DD-r²SCAN": 5.0, "HISS": 5.23, "r²SCAN": 3.72}, "its_width_at_0_K_eV": {"HSE06": 0.47, "DD-r²SCAN": 0.47, "HISS": 0.48, "r²SCAN": 0.45}, "doubts_on_the_cross_section": "In HSE06 the capture releases over three times its relaxation energy, where one vibration gives far too little, and other routes usually take over. An attractive centre often captures much faster through its hydrogen-like states.", "direct_multiphonon_cross_section_at_300_K_cm²": {"HSE06": "under 1e-24", "DD-r²SCAN": "under 1e-24", "HISS": "under 1e-24", "r²SCAN": "under 1e-24"}, "in_HSE06": {"coupling_eV_per_u½Å": 0.023, "coupling_taken_at": "S_O–W_Hf(-2)", "Sommerfeld_factor_at_300_K": 30.0}}, "agreement_between_methods": {"the_level_lies": {"in the gap's upper half": "HSE06, DD-r²SCAN and HISS", "outside the gap": "r²SCAN"}, "the_lower_barrier_on_the_curves_is": {"the electron's": "HSE06, DD-r²SCAN, HISS and r²SCAN"}, "the_electron's_capture_is": {"not inverted": "HSE06, DD-r²SCAN, HISS and r²SCAN"}, "the_hole's_capture_is": {"inverted": "HSE06, DD-r²SCAN, HISS and r²SCAN"}, "range_of_λ_among_the_hybrids_as_percent_of_its_mean": 10}, "atoms_in_HSE06": {"orbital_that_takes_the_carrier": "By Löwdin's projections at x = 0.5 and one k-point, which can make like atoms differ, it has 48% on W1 (mostly d) and 17% on Hf4 (mostly d), and 6% on the half of the atoms that is furthest from the defect.", "columns": "atom | place at x = 0, in Å from the defect's middle | move to x = 1, in Å | moments at x = 0 and 1, in μB | Bader charges likewise", "nearest_atoms": ["S1 | 0.47 0.99 -0.33 | 0.02 -0.09 -0.04 | 0.10 0.05 | -1.15 -1.17", "W1 | -0.47 -0.99 0.33 | -0.15 0.05 0.13 | 2.19 1.55 | 1.95 1.63", "O1 | 1.35 -1.88 0.32 | -0.11 -0.06 0.07 | 0.09 0.04 | -1.33 -1.33", "O2 | -1.65 -2.43 1.27 | 0.04 -0.19 -0.05 | 0.08 0.04 | -1.39 -1.38", "O3 | 0.21 -0.27 2.16 | 0.01 0.06 0.04 | 0.06 0.07 | -1.33 -1.34", "O4 | -1.11 -2.15 -1.41 | -0.02 0.01 0.01 | 0.06 0.04 | -1.40 -1.40", "O5 | -2.08 0.35 0.97 | -0.08 0.18 0.05 | 0.05 0.04 | -1.40 -1.38", "Hf1 | 2.65 1.99 -0.45 | -0.03 -0.01 -0.01 | 0.03 0.01 | 2.67 2.65", "Hf2 | -0.01 1.50 -2.73 | 0.00 -0.01 0.00 | 0.03 0.02 | 2.69 2.67", "O6 | -1.71 0.53 -1.94 | -0.01 0.02 -0.02 | 0.03 0.03 | -1.37 -1.37", "Hf3 | -0.83 1.44 2.53 | -0.02 0.03 0.02 | 0.03 0.03 | 2.76 2.75", "Hf4 | -3.10 -1.12 2.17 | 0.14 0.00 -0.09 | 0.03 -0.04 | 2.77 2.57", "Hf5 | -0.84 -3.78 2.63 | 0.01 -0.03 0.02 | 0.02 0.01 | 2.76 2.75", "O7 | -1.99 -4.83 0.92 | -0.03 -0.10 -0.03 | 0.00 0.00 | -1.40 -1.40", "O8 | -4.83 -0.07 1.89 | 0.02 0.00 -0.01 | 0.00 0.00 | -1.36 -1.36", "O9 | -4.26 -2.64 2.90 | 0.04 -0.02 -0.02 | 0.00 0.00 | -1.36 -1.37"]}, "curves_in_HSE06": {"columns": "x | Q in u½Å | the cell's energy in eV above its own minimum, of S_O–W_Hf(-1) | of S_O–W_Hf(-2). Brackets mark a point that the curve leaves out, as one charge's electrons are changing their state there or before it, and a dash one that wasn't obtained.", "points": ["-1.53 | -6.68 | 2.613 | (2.925)", "-1.15 | -5.03 | 1.416 | (1.749)", "-0.78 | -3.42 | 0.621 | (0.971)", "-0.41 | -1.77 | 0.157 | (0.519)", "0.00 | 0.00 | 0.000 | (0.355)", "0.25 | 1.09 | 0.054 | (0.332)", "0.50 | 2.19 | 0.211 | 0.189", "0.75 | 3.28 | 0.468 | 0.055", "1.00 | 4.37 | 0.835 | 0.000", "1.41 | 6.19 | 1.737 | 0.200", "1.70 | 7.44 | 2.620 | 0.632", "2.00 | 8.76 | 3.840 | 1.431", "2.30 | 10.06 | 5.379 | 2.634"]}, "repeats": {"HSE06_in_96_sites_at_one_k_point": {"note": "A relaxation energy is a rough one, from an extended curve.", "level_above_valence_band_eV": 5.68, "distance_u½Å": 4.57, "relaxation_energies_eV": [1.14, 1.03], "barriers_eV": {"hole": "over 2.5"}}}, "host_crystal": {"primitive_cell_Å": ["5.1136 0.0000 -0.0068", "0.0000 5.1816 0.0000", "-0.8647 0.0000 5.2237"], "supercell_matrix": [[-1, 2, -1], [1, 2, 1], [2, -1, -1]], "nearest_image_Å": 12.4, "means_over_directions_in_r²SCAN": {"optical_permittivity": 4.55, "static_permittivity": 17.6, "mean_longitudinal_optical_phonon_meV": 83}, "masses_of_one_band_and_valley_in_HSE06": {"electron": {"density_of_states": 1.6, "harmonic_mean": 1.3}, "hole": {"density_of_states": 3.1, "harmonic_mean": 2.7}}}, "notes_on_the_results": {"notes_with_values_in_HSE06_unless_they_name_another_method": ["This S_O–W_Hf(-2) lies 0.16 eV above the lowest that was found at that charge, which lies on site 1 of O's 2 kinds (4 Hf at a mean 2.20 Å in the crystal). The level between the two charges' lowest states, which needs a change of site, is at 5.45 eV from the valence band's edge.", "S_O–W_Hf(-2) is never the lowest charge (a negative U), by at least 0.06 eV: -1 and -3 are equal at 5.39 eV from the valence band's edge, though their lowest states and its own aren't all on one kind of site.", "In r²SCAN the level lies outside the gap, so one of the two charges would give up its carrier to a band."]}, "run_times": ["HSE06 relaxation and search for lower electronic states in our DFT code, 4 runs (144 atoms): 37 to 63 s each on one H100.", "HSE06 in our DFT code: both charges' relaxations, the points of both curves, and the searches for lower electronic states, 2 runs (96 to 144 atoms): 276 to 384 s each on one H100.", "HSE06 relaxation of the perfect supercell, and band edges in the primitive cell, in our DFT code, 2 runs (96 to 144 atoms): 12 to 19 s each on one H200.", "HSE06 electron–phonon couplings with the band edges in our DFT code (144 atoms): 129 s on one H100.", "DD-r²SCAN in our DFT code: both charges' relaxations, the points of both curves, and the searches for lower electronic states (144 atoms): 460 s on one H100.", "DD-r²SCAN relaxation of the perfect supercell, and band edges in the primitive cell, in our DFT code (144 atoms): 17 s on one H200.", "HISS in our DFT code: both charges' relaxations, the points of both curves, and the searches for lower electronic states (144 atoms): 493 s on one H100.", "HISS relaxation of the perfect supercell, and band edges in the primitive cell, in our DFT code (144 atoms): 49 s on one H200.", "r²SCAN in our DFT code: both charges' relaxations, the points of both curves, and the searches for lower electronic states (144 atoms): 1,588 s on 32 vCPUs (Intel Xeon 6975P-C).", "r²SCAN relaxation of the perfect supercell, and band edges in the primitive cell, in our DFT code (144 atoms): 20 s on 32 vCPUs (AMD EPYC)."]}